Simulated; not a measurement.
{"material": "amorphous Si₆₅Al₁₈Ti₁₇ oxide", "family": "silicate glasses and oxynitrides", "design": {"base": "Si", "second": "Al", "second_percent": 18, "third": "Ti", "third_percent": 17, "fourth": null, "fourth_percent": 0, "nitrogen": 0}, "nominal_atomic_percent": {"Al": 6.19, "O": 65.64, "Si": 22.34, "Ti": 5.84}, "method": "One cell of this glass, which learned potentials quenched from the melt and DFT then relaxed. One cell's values scatter about the glass's. Springs kept the hot anions from pairing. So fast a quench leaves more disorder than a real glass has, and the composition may really crystallise or unmix. VASP then calculated the cells in r²SCAN+rVV10 at one k-point, without spin. A cell counts as relaxed if no force is over 0.15 eV/Å. A learned potential proposes how the ions follow a strain or a field, and directions in which it slides are pinned. That can leave one cell's modulus a fifth too high. The moduli are Voigt's averages, an upper bound. Neighbours are counted within 1.32 times the cation's usual distance to its three nearest anions, and their means are over the cations. The mean bond length averages each kind of bond's median. The formation energy is from the elements' crystals and molecules, whose runs had their own cutoff and k-meshes, with no correction. The electrons' responses are plain r²SCAN's. The spectrum is of independent electrons on a finer mesh, with the empty bands raised by HSE06's shift. Tauc's line is fitted where α is 30,000 to 200,000 per cm, and no gap is given where it ends well below the cells' lowest transitions. The index is at 633 nm, from ε∞ in a finite field, with that spectrum's dispersion.", "check_against_measurements": {"summary": "Against measurements on dense films and bulk glasses of oxides and oxynitrides, this method's mean error, and its root-mean-square error in a change, were: density 1% low and 5% (45 cases); Young's modulus 18% low and 21% (29 cases); index 1% high and 3% (34 cases); dielectric constant κ 3% low and 37% (76 cases); Tauc gap 13% low and 23% (31 cases, and 1 with no value). Over amorphous materials of all sorts, they were 1% high and 2% for 50 bond lengths, and 1% high and 13% for 53 coordination numbers. No formation energy or thermal conductivity was compared.", "properties": {"density": {"bar": "met", "least_change_taken_as_resolved": "12%"}, "Young's modulus": {"bar": "missed, with an error in a change of 21% (23% among films), against a bar of 11% and 64% for predicting no change", "least_change_taken_as_resolved": "26%"}, "refractive index": {"bar": "missed, with an error in a change of 4.1% among films, against a bar of 3.5% and 19% for predicting no change", "least_change_taken_as_resolved": "7%"}, "dielectric constant κ": {"bar": "missed, with an error in a change of 37% (45% among films), against a bar of 15% and 90% for predicting no change", "least_change_taken_as_resolved": "45%"}, "Tauc gap": {"bar": "missed, with an error in a change of 23%, against a bar of 9% and 39% for predicting no change", "least_change_taken_as_resolved": "26%"}, "mean bond length": {"bar": "missed, with an error in a change of 2.7% among films, against a bar of 2% and 22% for predicting no change", "least_change_taken_as_resolved": "4%"}, "mean coordination number": {"bar": "missed, with an error in a change of 13% (15% among films), against a bar of 10% and 69% for predicting no change", "least_change_taken_as_resolved": "17%"}}}, "atoms_in_the_cell": {"Al": 6, "O": 65, "Si": 22, "Ti": 6}, "density_g_per_cm3": 2.574, "youngs_modulus_gpa": 75.473, "mean_coordination": 4.176, "mean_bond_length_angstrom": 1.693, "formation_energy_ev_per_atom": -3.063, "static_dielectric_constant": 5.494, "refractive_index": 1.624, "tauc_gap_ev": 4.677, "bulk_modulus_gpa": 43.843, "shear_modulus_gpa": 31.108, "electronic_dielectric_constant": 2.581, "hse06_gap_between_levels_at_gamma_ev": 4.6, "failures": [], "structure_from_the_learned_potential": {"cubic_cell_side_angstrom": 11.078, "positions_angstrom": {"Al": [[4.643, 9.662, 4.544], [5.109, 1.046, 6.278], [2.363, 5.371, 3.421], [5.346, 2.503, 3.497], [3.03, 3.008, 5.675], [8.618, 9.22, 1.239]], "O": [[5.466, 4.038, 10.372], [3.707, 0.477, 7.118], [7.965, 4.56, 0.194], [6.892, 1.63, 3.771], [6.009, 0.223, 0.061], [8.238, 11.018, 7.784], [2.387, 3.585, 0.284], [1.216, 8.149, 0.095], [8.611, 3.532, 2.745], [10.904, 5.439, 7.296], [7.715, 10.721, 2.055], [2.829, 9.072, 7.716], [1.58, 2.362, 4.971], [10.974, 9.0, 4.323], [3.632, 10.672, 3.603], [1.207, 6.089, 9.494], [7.815, 4.984, 5.165], [6.991, 6.193, 9.507], [4.406, 2.144, 4.985], [2.997, 4.76, 4.974], [10.246, 8.892, 1.557], [9.674, 6.453, 9.463], [1.433, 6.792, 3.589], [6.359, 6.675, 3.697], [8.149, 1.761, 0.483], [1.344, 7.765, 6.024], [3.282, 6.524, 7.146], [8.407, 10.209, 10.872], [8.715, 2.512, 8.287], [10.698, 1.849, 3.62], [4.713, 2.567, 1.89], [3.888, 8.399, 5.395], [10.612, 3.996, 9.402], [1.592, 9.732, 2.209], [8.355, 6.272, 7.23], [4.026, 1.679, 10.327], [3.604, 3.817, 7.112], [9.838, 3.758, 5.207], [6.095, 9.237, 3.56], [6.125, 4.011, 3.876], [4.154, 10.336, 9.48], [8.155, 8.471, 8.703], [6.401, 1.783, 7.151], [2.018, 1.285, 2.465], [5.341, 5.578, 5.902], [10.256, 6.621, 4.9], [1.444, 3.831, 2.779], [9.55, 9.062, 6.607], [3.312, 6.619, 11.069], [3.598, 10.818, 0.967], [1.706, 0.088, 8.794], [10.825, 0.139, 5.797], [10.684, 1.405, 9.626], [7.508, 7.995, 1.694], [8.708, 10.304, 4.508], [0.068, 2.473, 7.254], [1.005, 5.675, 0.982], [8.632, 1.734, 5.792], [10.785, 3.316, 0.937], [4.738, 7.88, 1.968], [10.426, 9.943, 8.874], [3.675, 5.462, 2.313], [5.796, 5.982, 0.808], [5.784, 10.804, 5.325], [0.543, 10.64, 0.046]], "Si": [[4.321, 6.479, 1.251], [0.508, 7.535, 4.661], [6.328, 5.412, 4.653], [10.887, 5.527, 8.907], [3.105, 10.569, 8.249], [3.841, 5.24, 6.395], [0.307, 11.029, 9.585], [6.569, 5.184, 10.707], [1.106, 4.069, 1.096], [2.723, 10.874, 2.319], [10.068, 9.876, 5.313], [0.591, 9.333, 1.001], [7.95, 1.463, 7.299], [10.315, 2.607, 8.637], [1.693, 6.653, 10.929], [1.14, 2.253, 3.382], [7.539, 0.273, 0.504], [6.237, 7.89, 2.63], [4.449, 0.18, 10.759], [2.85, 7.984, 6.548], [9.071, 9.642, 8.056], [8.262, 6.849, 8.728]], "Ti": [[10.636, 1.935, 5.58], [9.558, 5.492, 6.062], [8.151, 3.239, 4.416], [4.181, 3.119, 0.26], [7.176, 10.859, 3.899], [8.942, 3.29, 0.989]]}}, "structure_relaxed_by_dft": {"cubic_cell_side_angstrom": 11.078, "positions_angstrom": {"Al": [[4.642, 9.673, 4.555], [5.102, 1.058, 6.288], [2.367, 5.37, 3.424], [5.337, 2.502, 3.493], [3.021, 3.009, 5.679], [8.62, 9.217, 1.259]], "O": [[5.487, 4.022, 10.361], [3.703, 0.486, 7.128], [7.977, 4.56, 0.202], [6.883, 1.632, 3.771], [6.01, 0.207, 0.09], [8.245, 11.023, 7.782], [2.397, 3.589, 0.27], [1.211, 8.158, 0.093], [8.618, 3.534, 2.738], [10.908, 5.452, 7.278], [7.726, 10.718, 2.069], [2.821, 9.082, 7.704], [1.581, 2.365, 4.961], [10.991, 9.012, 4.329], [3.648, 10.685, 3.599], [1.214, 6.103, 9.482], [7.816, 4.993, 5.144], [7.001, 6.199, 9.521], [4.405, 2.154, 4.99], [2.995, 4.759, 4.977], [10.246, 8.885, 1.584], [9.68, 6.462, 9.453], [1.431, 6.789, 3.584], [6.332, 6.681, 3.71], [8.148, 1.757, 0.487], [1.337, 7.749, 6.025], [3.285, 6.53, 7.152], [8.414, 10.197, 10.883], [8.727, 2.521, 8.274], [10.698, 1.854, 3.611], [4.705, 2.558, 1.883], [3.873, 8.399, 5.381], [10.625, 4.004, 9.395], [1.598, 9.723, 2.221], [8.344, 6.258, 7.228], [4.036, 1.668, 10.324], [3.579, 3.809, 7.125], [9.82, 3.757, 5.212], [6.092, 9.247, 3.571], [6.121, 4.007, 3.87], [4.173, 10.326, 9.476], [8.152, 8.473, 8.696], [6.403, 1.791, 7.15], [2.017, 1.282, 2.456], [5.338, 5.551, 5.913], [10.241, 6.63, 4.878], [1.453, 3.833, 2.771], [9.57, 9.056, 6.615], [3.31, 6.625, 11.07], [3.59, 10.803, 0.96], [1.717, 0.077, 8.835], [10.819, 0.148, 5.797], [10.688, 1.413, 9.62], [7.509, 7.993, 1.711], [8.7, 10.289, 4.518], [0.084, 2.486, 7.239], [0.998, 5.674, 0.966], [8.63, 1.727, 5.778], [10.796, 3.303, 0.933], [4.741, 7.886, 1.961], [10.43, 9.946, 8.882], [3.676, 5.465, 2.316], [5.793, 5.969, 0.808], [5.777, 10.814, 5.335], [0.517, 10.649, 0.075]], "Si": [[4.322, 6.48, 1.25], [0.504, 7.533, 4.656], [6.319, 5.409, 4.656], [10.894, 5.536, 8.891], [3.108, 10.569, 8.258], [3.832, 5.234, 6.41], [0.305, 11.032, 9.606], [6.575, 5.177, 10.706], [1.114, 4.068, 1.085], [2.726, 10.871, 2.318], [10.07, 9.878, 5.318], [0.586, 9.332, 1.018], [7.955, 1.468, 7.29], [10.329, 2.613, 8.623], [1.691, 6.663, 10.921], [1.144, 2.253, 3.372], [7.545, 0.263, 0.514], [6.232, 7.897, 2.642], [4.455, 0.168, 10.764], [2.844, 7.983, 6.545], [9.076, 9.645, 8.06], [8.263, 6.851, 8.723]], "Ti": [[10.63, 1.944, 5.57], [9.553, 5.498, 6.051], [8.136, 3.242, 4.404], [4.19, 3.115, 0.248], [7.174, 10.867, 3.908], [8.952, 3.286, 0.987]]}}, "run_times": ["melt and quench on the learned potential PET-MAD-S 1.6, 3 runs (99 atoms): 3,464 to 3,537 s each on 4 vCPUs (Intel Xeon).", "r²SCAN+rVV10 relaxation in VASP, 6 runs (96 to 99 atoms): 254 to 1,454 s each on 16 vCPUs (AMD EPYC, Intel Xeon).", "r²SCAN response to a field in VASP, 4 runs (96 to 99 atoms): 727 to 1,681 s each on 16 vCPUs (AMD EPYC, Intel Xeon).", "r²SCAN response to a field in VASP (again, by damped steps, as the Born charges had missed their sum rule), 2 runs (99 atoms): 2,390 to 2,417 s each on 16 vCPUs (AMD EPYC).", "r²SCAN+rVV10 force constants in VASP, 4 runs (96 to 99 atoms): 540 to 867 s each on 16 vCPUs (AMD EPYC, Intel Xeon).", "r²SCAN+rVV10 elastic constants in VASP, 6 runs (96 to 99 atoms): 731 to 1,269 s each on 16 vCPUs (AMD EPYC, Intel Xeon).", "HSE06 levels in VASP, 4 runs (96 to 99 atoms): 133 to 171 s each on 16 vCPUs (AMD EPYC, Intel Xeon).", "r²SCAN optical spectrum in VASP, 4 runs (96 to 99 atoms): 249 to 746 s each on 16 vCPUs (AMD EPYC, Intel Xeon).", "melt and quench on the learned potential PET-MAD-S 1.6 (with VASP's single points, to correct its pressure), 3 runs (96 to 99 atoms): 3,889 to 7,212 s each on 4 vCPUs (AMD EPYC)."]}